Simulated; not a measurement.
{"formula": "MnSO3·3H2O", "space_group": "P2_1/c", "property": "infrared spectrum", "method": {"name": "r²SCAN+U+rVV10 (U = 1.7 eV on Mn), from the harmonic vibrations at Γ and the Born charges, with those charges from Berry phases, and with the electronic permittivity in HSE06", "program": "dft", "known_error": "In our tests of r²SCAN on 200 measured infrared and Raman lines of 41 crystals, half of the frequencies were within 1.6% and nine in ten within 7%, soft ones worst, but no intensity was compared with a measurement; none of those tests was on a magnet."}, "notes": ["In our tests HSE06's electronic permittivity was 5% below the measured one in MnO, and 7 to 25% below PBEsol+U's in four oxides.", "By symmetry, the optical modes are 42Ag + 42Bg, seen in Raman spectra alone; and 41Au + 40Bu, seen in infrared spectra alone.", "Only a few kinds of bond are examined in naming a mode's motion, so it may also stretch others.", "The lines are at their harmonic, transverse frequencies. Stability away from Γ wasn't calculated. Intensities are areas, averaged over directions and for a mole of the formula as it's written. A relative one has the largest as 100, and is null where symmetry forbids the line. Brackets give the direction of the field that is absorbed. Only the main shares of the kinetic energy are given.", "Harmonic stretches of bonds to H lie several per cent above the real ones.", "The remaining notes are on the crystal's structure and ground state.", "In our tests on oxides of divalent Mn or Ni, the gap in r²SCAN with a U was mostly too narrow, by up to 1.8 eV.", "r²SCAN+U+rVV10 can choose the wrong magnetic order, or give one to a crystal that really has none."], "caution": "Some of these results are doubtful; see the notes after them.", "values": {"infrared_active_lines": 81, "strongest_line_cm-1": 3273, "its_intensity_km_per_mol": 1947, "total_intensity_km_per_mol": 13764, "highest_polar_longitudinal_frequency_cm-1": 3518, "lines": [{"frequency_cm-1": 76, "symmetry": "Ag", "relative_intensity": null, "raman_active": true, "kinetic_energy": "O 76%"}, {"frequency_cm-1": 78, "symmetry": "Bg", "relative_intensity": null, "raman_active": true, "kinetic_energy": "O 57%, Mn 26%"}, {"frequency_cm-1": 79, "symmetry": "Au (∥ b)", "relative_intensity": 0, "raman_active": false, "kinetic_energy": "O 74%"}, {"frequency_cm-1": 81, "symmetry": "Ag", "relative_intensity": null, "raman_active": true, "kinetic_energy": "O 46%, Mn 34%, S 18%"}, {"frequency_cm-1": 92, "symmetry": "Ag", "relative_intensity": null, "raman_active": true, "kinetic_energy": "O 49%, Mn 39%"}, {"frequency_cm-1": 95, "symmetry": "Ag", "relative_intensity": null, "raman_active": true, "kinetic_energy": "O 43%, Mn 29%, S 27%", "motion": "shifts SO₃ groups"}, {"frequency_cm-1": 99, "symmetry": "Bu (⊥ b)", "relative_intensity": 0, "raman_active": false, "kinetic_energy": "O 68%, Mn 16%"}, {"frequency_cm-1": 100, "symmetry": "Bg", "relative_intensity": null, "raman_active": true, "kinetic_energy": "O 79%"}, {"frequency_cm-1": 104, "symmetry": "Bg", "relative_intensity": null, "raman_active": true, "kinetic_energy": "O 44%, Mn 32%, S 23%"}, {"frequency_cm-1": 109, "symmetry": "Au (∥ b)", "relative_intensity": 0, "raman_active": false, "kinetic_energy": "O 49%, S 28%, Mn 21%", "motion": "shifts SO₃ groups"}, {"frequency_cm-1": 122, "symmetry": "Bu (⊥ b)", "relative_intensity": 0, "raman_active": false, "kinetic_energy": "O 74%, S 20%"}, {"frequency_cm-1": 123, "symmetry": "Ag", "relative_intensity": null, "raman_active": true, "kinetic_energy": "O 84%"}, {"frequency_cm-1": 126, "symmetry": "Bg", "relative_intensity": null, "raman_active": true, "kinetic_energy": "O 55%, Mn 28%, S 16%"}, {"frequency_cm-1": 126, "symmetry": "Au (∥ b)", "relative_intensity": 0, "raman_active": false, "kinetic_energy": "O 55%, Mn 40%"}, {"frequency_cm-1": 132, "symmetry": "Bu (⊥ b)", "relative_intensity": 0, "raman_active": false, "kinetic_energy": "O 77%", "motion": "turns SO₃ groups"}, {"frequency_cm-1": 133, "symmetry": "Bg", "relative_intensity": null, "raman_active": true, "kinetic_energy": "O 75%"}, {"frequency_cm-1": 144, "symmetry": "Ag", "relative_intensity": null, "raman_active": true, "kinetic_energy": "O 59%, Mn 25%"}, {"frequency_cm-1": 146, "symmetry": "Au (∥ b)", "relative_intensity": 0, "raman_active": false, "kinetic_energy": "O 75%", "motion": "turns SO₃ groups"}, {"frequency_cm-1": 148, "symmetry": "Bg", "relative_intensity": null, "raman_active": true, "kinetic_energy": "O 63%, Mn 21%"}, {"frequency_cm-1": 151, "symmetry": "Au (∥ b)", "relative_intensity": 0, "raman_active": false, "kinetic_energy": "O 71%, Mn 18%"}, {"frequency_cm-1": 153, "symmetry": "Au (∥ b)", "relative_intensity": 0, "raman_active": false, "kinetic_energy": "O 62%, S 25%"}, {"frequency_cm-1": 157, "symmetry": "Bu (⊥ b)", "relative_intensity": 0, "raman_active": false, "kinetic_energy": "O 66%, Mn 22%", "motion": "shifts H₂O groups"}, {"frequency_cm-1": 158, "symmetry": "Ag", "relative_intensity": null, "raman_active": true, "kinetic_energy": "O 58%, Mn 31%"}, {"frequency_cm-1": 164, "symmetry": "Au (∥ b)", "relative_intensity": 1, "raman_active": false, "kinetic_energy": "O 70%"}, {"frequency_cm-1": 165, "symmetry": "Bu (⊥ b)", "relative_intensity": 0, "raman_active": false, "kinetic_energy": "O 61%, Mn 30%"}, {"frequency_cm-1": 169, "symmetry": "Bg", "relative_intensity": null, "raman_active": true, "kinetic_energy": "O 85%", "motion": "shifts H₂O groups"}, {"frequency_cm-1": 169, "symmetry": "Bu (⊥ b)", "relative_intensity": 0, "raman_active": false, "kinetic_energy": "O 59%, Mn 34%"}, {"frequency_cm-1": 171, "symmetry": "Au (∥ b)", "relative_intensity": 0, "raman_active": false, "kinetic_energy": "O 48%, Mn 40%"}, {"frequency_cm-1": 172, "symmetry": "Ag", "relative_intensity": null, "raman_active": true, "kinetic_energy": "O 80%", "motion": "shifts H₂O groups"}, {"frequency_cm-1": 175, "symmetry": "Bu (⊥ b)", "relative_intensity": 2, "raman_active": false, "kinetic_energy": "O 68%, Mn 20%"}, {"frequency_cm-1": 179, "symmetry": "Bg", "relative_intensity": null, "raman_active": true, "kinetic_energy": "Mn 46%, O 44%"}, {"frequency_cm-1": 181, "symmetry": "Bg", "relative_intensity": null, "raman_active": true, "kinetic_energy": "O 46%, Mn 35%, S 18%"}, {"frequency_cm-1": 187, "symmetry": "Ag", "relative_intensity": null, "raman_active": true, "kinetic_energy": "O 81%", "motion": "shifts H₂O groups"}, {"frequency_cm-1": 189, "symmetry": "Bu (⊥ b)", "relative_intensity": 5, "raman_active": false, "kinetic_energy": "O 49%, Mn 34%, S 15%"}, {"frequency_cm-1": 194, "symmetry": "Ag", "relative_intensity": null, "raman_active": true, "kinetic_energy": "O 57%, S 23%, Mn 19%"}, {"frequency_cm-1": 205, "symmetry": "Au (∥ b)", "relative_intensity": 0, "raman_active": false, "kinetic_energy": "O 80%", "motion": "shifts H₂O groups"}, {"frequency_cm-1": 212, "symmetry": "Bg", "relative_intensity": null, "raman_active": true, "kinetic_energy": "O 72%, Mn 19%"}, {"frequency_cm-1": 213, "symmetry": "Ag", "relative_intensity": null, "raman_active": true, "kinetic_energy": "O 85%"}, {"frequency_cm-1": 220, "symmetry": "Au (∥ b)", "relative_intensity": 3, "raman_active": false, "kinetic_energy": "O 69%, Mn 24%"}, {"frequency_cm-1": 223, "symmetry": "Bu (⊥ b)", "relative_intensity": 7, "raman_active": false, "kinetic_energy": "O 75%, Mn 22%"}, {"frequency_cm-1": 225, "symmetry": "Bu (⊥ b)", "relative_intensity": 0, "raman_active": false, "kinetic_energy": "O 82%", "motion": "shifts H₂O groups"}, {"frequency_cm-1": 229, "symmetry": "Bg", "relative_intensity": null, "raman_active": true, "kinetic_energy": "O 85%", "motion": "shifts H₂O groups"}, {"frequency_cm-1": 230, "symmetry": "Ag", "relative_intensity": null, "raman_active": true, "kinetic_energy": "O 75%, Mn 16%"}, {"frequency_cm-1": 235, "symmetry": "Bg", "relative_intensity": null, "raman_active": true, "kinetic_energy": "O 84%", "motion": "shifts H₂O groups"}, {"frequency_cm-1": 235, "symmetry": "Au (∥ b)", "relative_intensity": 0, "raman_active": false, "kinetic_energy": "O 80%"}, {"frequency_cm-1": 254, "symmetry": "Ag", "relative_intensity": null, "raman_active": true, "kinetic_energy": "O 78%", "motion": "shifts H₂O groups"}, {"frequency_cm-1": 261, "symmetry": "Bg", "relative_intensity": null, "raman_active": true, "kinetic_energy": "O 89%", "motion": "shifts H₂O groups"}, {"frequency_cm-1": 265, "symmetry": "Bu (⊥ b)", "relative_intensity": 3, "raman_active": false, "kinetic_energy": "O 76%", "motion": "shifts H₂O groups"}, {"frequency_cm-1": 266, "symmetry": "Bg", "relative_intensity": null, "raman_active": true, "kinetic_energy": "O 79%", "motion": "shifts H₂O groups"}, {"frequency_cm-1": 271, "symmetry": "Ag", "relative_intensity": null, "raman_active": true, "kinetic_energy": "O 92%", "motion": "shifts H₂O groups"}, {"frequency_cm-1": 271, "symmetry": "Bu (⊥ b)", "relative_intensity": 3, "raman_active": false, "kinetic_energy": "O 84%", "motion": "shifts H₂O groups"}, {"frequency_cm-1": 271, "symmetry": "Au (∥ b)", "relative_intensity": 0, "raman_active": false, "kinetic_energy": "O 82%", "motion": "shifts H₂O groups"}, {"frequency_cm-1": 273, "symmetry": "Au (∥ b)", "relative_intensity": 8, "raman_active": false, "kinetic_energy": "O 82%"}, {"frequency_cm-1": 276, "symmetry": "Au (∥ b)", "relative_intensity": 0, "raman_active": false, "kinetic_energy": "O 88%", "motion": "shifts H₂O groups"}, {"frequency_cm-1": 279, "symmetry": "Bg", "relative_intensity": null, "raman_active": true, "kinetic_energy": "O 72%, Mn 16%", "motion": "shifts H₂O groups"}, {"frequency_cm-1": 289, "symmetry": "Bu (⊥ b)", "relative_intensity": 4, "raman_active": false, "kinetic_energy": "O 82%", "motion": "shifts H₂O groups"}, {"frequency_cm-1": 291, "symmetry": "Ag", "relative_intensity": null, "raman_active": true, "kinetic_energy": "O 72%, Mn 19%", "motion": "stretches Mn–O"}, {"frequency_cm-1": 299, "symmetry": "Ag", "relative_intensity": null, "raman_active": true, "kinetic_energy": "O 82%", "motion": "shifts H₂O groups"}, {"frequency_cm-1": 299, "symmetry": "Bg", "relative_intensity": null, "raman_active": true, "kinetic_energy": "O 88%"}, {"frequency_cm-1": 309, "symmetry": "Au (∥ b)", "relative_intensity": 0, "raman_active": false, "kinetic_energy": "O 78%", "motion": "shifts H₂O groups"}, {"frequency_cm-1": 315, "symmetry": "Bu (⊥ b)", "relative_intensity": 1, "raman_active": false, "kinetic_energy": "O 88%", "motion": "shifts H₂O groups"}, {"frequency_cm-1": 346, "symmetry": "Bg", "relative_intensity": null, "raman_active": true, "kinetic_energy": "O 80%", "motion": "shifts H₂O groups"}, {"frequency_cm-1": 346, "symmetry": "Ag", "relative_intensity": null, "raman_active": true, "kinetic_energy": "O 84%", "motion": "shifts H₂O groups"}, {"frequency_cm-1": 352, "symmetry": "Au (∥ b)", "relative_intensity": 0, "raman_active": false, "kinetic_energy": "O 82%", "motion": "shifts H₂O groups"}, {"frequency_cm-1": 364, "symmetry": "Bu (⊥ b)", "relative_intensity": 0, "raman_active": false, "kinetic_energy": "O 86%", "motion": "shifts H₂O groups"}, {"frequency_cm-1": 381, "symmetry": "Bg", "relative_intensity": null, "raman_active": true, "kinetic_energy": "O 74%", "motion": "shifts H₂O groups"}, {"frequency_cm-1": 389, "symmetry": "Au (∥ b)", "relative_intensity": 2, "raman_active": false, "kinetic_energy": "O 79%", "motion": "shifts H₂O groups"}, {"frequency_cm-1": 393, "symmetry": "Ag", "relative_intensity": null, "raman_active": true, "kinetic_energy": "O 72%, Mn 16%", "motion": "shifts H₂O groups"}, {"frequency_cm-1": 394, "symmetry": "Bu (⊥ b)", "relative_intensity": 2, "raman_active": false, "kinetic_energy": "O 76%", "motion": "shifts H₂O groups"}, {"frequency_cm-1": 453, "symmetry": "Bu (⊥ b)", "relative_intensity": 0, "raman_active": false, "kinetic_energy": "O 79%", "motion": "bends SO₃ groups"}, {"frequency_cm-1": 455, "symmetry": "Ag", "relative_intensity": null, "raman_active": true, "kinetic_energy": "O 80%", "motion": "bends SO₃ groups"}, {"frequency_cm-1": 461, "symmetry": "Au (∥ b)", "relative_intensity": 0, "raman_active": false, "kinetic_energy": "O 82%", "motion": "bends SO₃ groups"}, {"frequency_cm-1": 461, "symmetry": "Bg", "relative_intensity": null, "raman_active": true, "kinetic_energy": "O 81%", "motion": "bends SO₃ groups"}, {"frequency_cm-1": 483, "symmetry": "Ag", "relative_intensity": null, "raman_active": true, "kinetic_energy": "O 80%", "motion": "bends SO₃ groups"}, {"frequency_cm-1": 490, "symmetry": "Bg", "relative_intensity": null, "raman_active": true, "kinetic_energy": "O 74%, H 16%", "motion": "bends SO₃ groups"}, {"frequency_cm-1": 490, "symmetry": "Bu (⊥ b)", "relative_intensity": 0, "raman_active": false, "kinetic_energy": "O 82%", "motion": "bends SO₃ groups"}, {"frequency_cm-1": 497, "symmetry": "Au (∥ b)", "relative_intensity": 2, "raman_active": false, "kinetic_energy": "O 81%", "motion": "bends SO₃ groups"}, {"frequency_cm-1": 547, "symmetry": "Ag", "relative_intensity": null, "raman_active": true, "kinetic_energy": "H 86%", "motion": "turns H₂O groups"}, {"frequency_cm-1": 549, "symmetry": "Bg", "relative_intensity": null, "raman_active": true, "kinetic_energy": "H 75%, O 21%", "motion": "turns H₂O groups"}, {"frequency_cm-1": 571, "symmetry": "Bu (⊥ b)", "relative_intensity": 5, "raman_active": false, "kinetic_energy": "H 85%", "motion": "turns H₂O groups"}, {"frequency_cm-1": 576, "symmetry": "Au (∥ b)", "relative_intensity": 8, "raman_active": false, "kinetic_energy": "H 72%, O 22%", "motion": "turns H₂O groups"}, {"frequency_cm-1": 612, "symmetry": "Bu (⊥ b)", "relative_intensity": 8, "raman_active": false, "kinetic_energy": "H 46%, O 36%, S 17%"}, {"frequency_cm-1": 617, "symmetry": "Bg", "relative_intensity": null, "raman_active": true, "kinetic_energy": "O 43%, H 39%, S 17%", "motion": "bends SO₃ groups"}, {"frequency_cm-1": 622, "symmetry": "Ag", "relative_intensity": null, "raman_active": true, "kinetic_energy": "O 55%, S 23%, H 22%", "motion": "bends SO₃ groups"}, {"frequency_cm-1": 623, "symmetry": "Au (∥ b)", "relative_intensity": 3, "raman_active": false, "kinetic_energy": "H 82%", "motion": "turns H₂O groups"}, {"frequency_cm-1": 644, "symmetry": "Bu (⊥ b)", "relative_intensity": 8, "raman_active": false, "kinetic_energy": "H 65%, O 26%", "motion": "turns H₂O groups"}, {"frequency_cm-1": 654, "symmetry": "Au (∥ b)", "relative_intensity": 0, "raman_active": false, "kinetic_energy": "H 44%, O 39%, S 17%"}, {"frequency_cm-1": 656, "symmetry": "Ag", "relative_intensity": null, "raman_active": true, "kinetic_energy": "H 91%", "motion": "turns H₂O groups"}, {"frequency_cm-1": 665, "symmetry": "Bg", "relative_intensity": null, "raman_active": true, "kinetic_energy": "H 91%", "motion": "turns H₂O groups"}, {"frequency_cm-1": 674, "symmetry": "Au (∥ b)", "relative_intensity": 10, "raman_active": false, "kinetic_energy": "H 92%", "motion": "turns H₂O groups"}, {"frequency_cm-1": 680, "symmetry": "Ag", "relative_intensity": null, "raman_active": true, "kinetic_energy": "H 92%", "motion": "turns H₂O groups"}, {"frequency_cm-1": 682, "symmetry": "Bu (⊥ b)", "relative_intensity": 8, "raman_active": false, "kinetic_energy": "H 91%", "motion": "turns H₂O groups"}, {"frequency_cm-1": 689, "symmetry": "Bg", "relative_intensity": null, "raman_active": true, "kinetic_energy": "H 88%", "motion": "turns H₂O groups"}, {"frequency_cm-1": 695, "symmetry": "Au (∥ b)", "relative_intensity": 0, "raman_active": false, "kinetic_energy": "H 89%", "motion": "turns H₂O groups"}, {"frequency_cm-1": 709, "symmetry": "Ag", "relative_intensity": null, "raman_active": true, "kinetic_energy": "H 83%", "motion": "turns H₂O groups"}, {"frequency_cm-1": 710, "symmetry": "Bu (⊥ b)", "relative_intensity": 0, "raman_active": false, "kinetic_energy": "H 90%", "motion": "turns H₂O groups"}, {"frequency_cm-1": 712, "symmetry": "Bg", "relative_intensity": null, "raman_active": true, "kinetic_energy": "H 73%, O 20%", "motion": "turns H₂O groups"}, {"frequency_cm-1": 714, "symmetry": "Bg", "relative_intensity": null, "raman_active": true, "kinetic_energy": "H 95%", "motion": "turns H₂O groups"}, {"frequency_cm-1": 734, "symmetry": "Au (∥ b)", "relative_intensity": 1, "raman_active": false, "kinetic_energy": "H 94%", "motion": "turns H₂O groups"}, {"frequency_cm-1": 743, "symmetry": "Ag", "relative_intensity": null, "raman_active": true, "kinetic_energy": "H 94%", "motion": "turns H₂O groups"}, {"frequency_cm-1": 757, "symmetry": "Bu (⊥ b)", "relative_intensity": 13, "raman_active": false, "kinetic_energy": "H 94%", "motion": "turns H₂O groups"}, {"frequency_cm-1": 764, "symmetry": "Ag", "relative_intensity": null, "raman_active": true, "kinetic_energy": "H 92%", "motion": "turns H₂O groups"}, {"frequency_cm-1": 770, "symmetry": "Au (∥ b)", "relative_intensity": 0, "raman_active": false, "kinetic_energy": "H 87%", "motion": "turns H₂O groups"}, {"frequency_cm-1": 773, "symmetry": "Bg", "relative_intensity": null, "raman_active": true, "kinetic_energy": "H 85%", "motion": "turns H₂O groups"}, {"frequency_cm-1": 793, "symmetry": "Bu (⊥ b)", "relative_intensity": 1, "raman_active": false, "kinetic_energy": "H 87%", "motion": "turns H₂O groups"}, {"frequency_cm-1": 797, "symmetry": "Ag", "relative_intensity": null, "raman_active": true, "kinetic_energy": "H 82%", "motion": "turns H₂O groups"}, {"frequency_cm-1": 820, "symmetry": "Bu (⊥ b)", "relative_intensity": 7, "raman_active": false, "kinetic_energy": "H 91%", "motion": "turns H₂O groups"}, {"frequency_cm-1": 822, "symmetry": "Bg", "relative_intensity": null, "raman_active": true, "kinetic_energy": "H 79%", "motion": "turns H₂O groups"}, {"frequency_cm-1": 831, "symmetry": "Au (∥ b)", "relative_intensity": 11, "raman_active": false, "kinetic_energy": "H 90%", "motion": "turns H₂O groups"}, {"frequency_cm-1": 834, "symmetry": "Ag", "relative_intensity": null, "raman_active": true, "kinetic_energy": "O 47%, S 29%, H 24%", "motion": "stretches S–O antisymmetrically"}, {"frequency_cm-1": 841, "symmetry": "Bu (⊥ b)", "relative_intensity": 14, "raman_active": false, "kinetic_energy": "H 59%, O 23%, S 18%", "motion": "turns H₂O groups"}, {"frequency_cm-1": 859, "symmetry": "Bg", "relative_intensity": null, "raman_active": true, "kinetic_energy": "H 47%, O 33%, S 19%"}, {"frequency_cm-1": 862, "symmetry": "Au (∥ b)", "relative_intensity": 4, "raman_active": false, "kinetic_energy": "O 39%, H 37%, S 23%", "motion": "stretches S–O antisymmetrically"}, {"frequency_cm-1": 872, "symmetry": "Bu (⊥ b)", "relative_intensity": 21, "raman_active": false, "kinetic_energy": "H 42%, O 36%, S 22%", "motion": "stretches S–O antisymmetrically"}, {"frequency_cm-1": 883, "symmetry": "Au (∥ b)", "relative_intensity": 7, "raman_active": false, "kinetic_energy": "H 56%, O 28%, S 16%", "motion": "turns H₂O groups"}, {"frequency_cm-1": 890, "symmetry": "Ag", "relative_intensity": null, "raman_active": true, "kinetic_energy": "H 67%, O 21%", "motion": "turns H₂O groups"}, {"frequency_cm-1": 908, "symmetry": "Bu (⊥ b)", "relative_intensity": 23, "raman_active": false, "kinetic_energy": "H 68%, O 23%", "motion": "turns H₂O groups"}, {"frequency_cm-1": 916, "symmetry": "Au (∥ b)", "relative_intensity": 11, "raman_active": false, "kinetic_energy": "H 46%, O 39%"}, {"frequency_cm-1": 926, "symmetry": "Ag", "relative_intensity": null, "raman_active": true, "kinetic_energy": "O 52%, S 33%", "motion": "stretches S–O antisymmetrically"}, {"frequency_cm-1": 927, "symmetry": "Bg", "relative_intensity": null, "raman_active": true, "kinetic_energy": "H 59%, O 30%", "motion": "turns H₂O groups"}, {"frequency_cm-1": 948, "symmetry": "Au (∥ b)", "relative_intensity": 2, "raman_active": false, "kinetic_energy": "H 44%, O 36%, S 20%"}, {"frequency_cm-1": 952, "symmetry": "Bu (⊥ b)", "relative_intensity": 15, "raman_active": false, "kinetic_energy": "O 69%, S 28%", "motion": "stretches S–O"}, {"frequency_cm-1": 957, "symmetry": "Bg", "relative_intensity": null, "raman_active": true, "kinetic_energy": "O 59%, S 30%", "motion": "stretches S–O"}, {"frequency_cm-1": 959, "symmetry": "Ag", "relative_intensity": null, "raman_active": true, "kinetic_energy": "O 66%, S 22%", "motion": "stretches S–O symmetrically"}, {"frequency_cm-1": 979, "symmetry": "Bg", "relative_intensity": null, "raman_active": true, "kinetic_energy": "O 58%, S 30%", "motion": "stretches S–O"}, {"frequency_cm-1": 985, "symmetry": "Au (∥ b)", "relative_intensity": 8, "raman_active": false, "kinetic_energy": "O 56%, S 23%, H 21%", "motion": "stretches S–O"}, {"frequency_cm-1": 1011, "symmetry": "Bu (⊥ b)", "relative_intensity": 3, "raman_active": false, "kinetic_energy": "O 45%, H 30%, S 25%", "motion": "stretches S–O antisymmetrically"}, {"frequency_cm-1": 1056, "symmetry": "Bg", "relative_intensity": null, "raman_active": true, "kinetic_energy": "H 88%", "motion": "turns H₂O groups"}, {"frequency_cm-1": 1063, "symmetry": "Ag", "relative_intensity": null, "raman_active": true, "kinetic_energy": "H 88%", "motion": "turns H₂O groups"}, {"frequency_cm-1": 1615, "symmetry": "Au (∥ b)", "relative_intensity": 2, "raman_active": false, "kinetic_energy": "H 94%", "motion": "bends H₂O groups"}, {"frequency_cm-1": 1622, "symmetry": "Bu (⊥ b)", "relative_intensity": 2, "raman_active": false, "kinetic_energy": "H 93%", "motion": "bends H₂O groups"}, {"frequency_cm-1": 1628, "symmetry": "Ag", "relative_intensity": null, "raman_active": true, "kinetic_energy": "H 94%", "motion": "bends H₂O groups"}, {"frequency_cm-1": 1628, "symmetry": "Bg", "relative_intensity": null, "raman_active": true, "kinetic_energy": "H 94%", "motion": "bends H₂O groups"}, {"frequency_cm-1": 1629, "symmetry": "Au (∥ b)", "relative_intensity": 2, "raman_active": false, "kinetic_energy": "H 93%", "motion": "bends H₂O groups"}, {"frequency_cm-1": 1636, "symmetry": "Bu (⊥ b)", "relative_intensity": 0, "raman_active": false, "kinetic_energy": "H 94%", "motion": "bends H₂O groups"}, {"frequency_cm-1": 1637, "symmetry": "Ag", "relative_intensity": null, "raman_active": true, "kinetic_energy": "H 94%", "motion": "bends H₂O groups"}, {"frequency_cm-1": 1643, "symmetry": "Bg", "relative_intensity": null, "raman_active": true, "kinetic_energy": "H 94%", "motion": "bends H₂O groups"}, {"frequency_cm-1": 1656, "symmetry": "Bu (⊥ b)", "relative_intensity": 7, "raman_active": false, "kinetic_energy": "H 94%", "motion": "bends H₂O groups"}, {"frequency_cm-1": 1657, "symmetry": "Bg", "relative_intensity": null, "raman_active": true, "kinetic_energy": "H 94%", "motion": "bends H₂O groups"}, {"frequency_cm-1": 1662, "symmetry": "Ag", "relative_intensity": null, "raman_active": true, "kinetic_energy": "H 94%", "motion": "bends H₂O groups"}, {"frequency_cm-1": 1669, "symmetry": "Au (∥ b)", "relative_intensity": 1, "raman_active": false, "kinetic_energy": "H 95%", "motion": "bends H₂O groups"}, {"frequency_cm-1": 3206, "symmetry": "Bg", "relative_intensity": null, "raman_active": true, "kinetic_energy": "H 95%", "motion": "stretches O–H"}, {"frequency_cm-1": 3207, "symmetry": "Ag", "relative_intensity": null, "raman_active": true, "kinetic_energy": "H 95%", "motion": "stretches O–H"}, {"frequency_cm-1": 3273, "symmetry": "Bu (⊥ b)", "relative_intensity": 100, "raman_active": false, "kinetic_energy": "H 94%", "motion": "stretches O–H"}, {"frequency_cm-1": 3290, "symmetry": "Au (∥ b)", "relative_intensity": 9, "raman_active": false, "kinetic_energy": "H 94%", "motion": "stretches O–H"}, {"frequency_cm-1": 3305, "symmetry": "Au (∥ b)", "relative_intensity": 30, "raman_active": false, "kinetic_energy": "H 93%", "motion": "stretches O–H"}, {"frequency_cm-1": 3311, "symmetry": "Bu (⊥ b)", "relative_intensity": 28, "raman_active": false, "kinetic_energy": "H 95%", "motion": "stretches O–H"}, {"frequency_cm-1": 3329, "symmetry": "Ag", "relative_intensity": null, "raman_active": true, "kinetic_energy": "H 93%", "motion": "stretches O–H antisymmetrically"}, {"frequency_cm-1": 3345, "symmetry": "Bg", "relative_intensity": null, "raman_active": true, "kinetic_energy": "H 93%", "motion": "stretches O–H"}, {"frequency_cm-1": 3366, "symmetry": "Bu (⊥ b)", "relative_intensity": 13, "raman_active": false, "kinetic_energy": "H 96%", "motion": "stretches O–H symmetrically"}, {"frequency_cm-1": 3368, "symmetry": "Ag", "relative_intensity": null, "raman_active": true, "kinetic_energy": "H 95%", "motion": "stretches O–H"}, {"frequency_cm-1": 3370, "symmetry": "Au (∥ b)", "relative_intensity": 11, "raman_active": false, "kinetic_energy": "H 96%", "motion": "stretches O–H symmetrically"}, {"frequency_cm-1": 3371, "symmetry": "Bg", "relative_intensity": null, "raman_active": true, "kinetic_energy": "H 94%", "motion": "stretches O–H"}, {"frequency_cm-1": 3385, "symmetry": "Au (∥ b)", "relative_intensity": 17, "raman_active": false, "kinetic_energy": "H 94%", "motion": "stretches O–H"}, {"frequency_cm-1": 3386, "symmetry": "Ag", "relative_intensity": null, "raman_active": true, "kinetic_energy": "H 93%", "motion": "stretches O–H"}, {"frequency_cm-1": 3388, "symmetry": "Bg", "relative_intensity": null, "raman_active": true, "kinetic_energy": "H 93%", "motion": "stretches O–H"}, {"frequency_cm-1": 3392, "symmetry": "Ag", "relative_intensity": null, "raman_active": true, "kinetic_energy": "H 96%", "motion": "stretches O–H"}, {"frequency_cm-1": 3403, "symmetry": "Bu (⊥ b)", "relative_intensity": 50, "raman_active": false, "kinetic_energy": "H 94%", "motion": "stretches O–H"}, {"frequency_cm-1": 3405, "symmetry": "Bu (⊥ b)", "relative_intensity": 72, "raman_active": false, "kinetic_energy": "H 92%", "motion": "stretches O–H antisymmetrically"}, {"frequency_cm-1": 3409, "symmetry": "Bg", "relative_intensity": null, "raman_active": true, "kinetic_energy": "H 94%", "motion": "stretches O–H"}, {"frequency_cm-1": 3419, "symmetry": "Au (∥ b)", "relative_intensity": 5, "raman_active": false, "kinetic_energy": "H 92%", "motion": "stretches O–H antisymmetrically"}, {"frequency_cm-1": 3453, "symmetry": "Bu (⊥ b)", "relative_intensity": 86, "raman_active": false, "kinetic_energy": "H 94%", "motion": "stretches O–H"}, {"frequency_cm-1": 3454, "symmetry": "Ag", "relative_intensity": null, "raman_active": true, "kinetic_energy": "H 94%", "motion": "stretches O–H"}, {"frequency_cm-1": 3459, "symmetry": "Au (∥ b)", "relative_intensity": 29, "raman_active": false, "kinetic_energy": "H 94%", "motion": "stretches O–H"}, {"frequency_cm-1": 3460, "symmetry": "Bg", "relative_intensity": null, "raman_active": true, "kinetic_energy": "H 95%", "motion": "stretches O–H"}]}, "structure": {"cell": {"a": 6.638, "b": 8.74, "c": 10.384, "beta": 123.69}, "sites": [["Mn", "4e", 0.2168, 0.2402, 0.1415], ["H", "4e", 0.2202, 0.5224, 0.4784], ["H", "4e", 0.3083, 0.6852, 0.7685], ["H", "4e", 0.3199, 0.6751, 0.1006], ["H", "4e", 0.4739, 0.5419, 0.8532], ["H", "4e", 0.4836, 0.0049, 0.131], ["H", "4e", 0.471, 0.6757, 0.0242], ["S", "4e", 0.0003, 0.5701, 0.1736], ["O", "4e", 0.0437, 0.6399, 0.3228], ["O", "4e", 0.0575, 0.7044, 0.1], ["O", "4e", 0.2134, 0.0398, 0.7321], ["O", "4e", 0.3125, 0.0343, 0.0763], ["O", "4e", 0.4669, 0.6542, 0.8585], ["O", "4e", 0.4832, 0.6601, 0.1226]], "relaxed_in": "r²SCAN+U+rVV10 (U = 1.7 eV on Mn)", "starting_structure": "a calculated one from the Materials Project"}, "ground_state": {"method": "r²SCAN+U+rVV10", "program": "dft", "energy_above_hull_meV_per_atom": 28, "magnetic_order": "antiferromagnetic"}, "notes_on_the_results": {"notes": ["The second strongest line, at 3453 cm⁻¹, is 86% as strong as the strongest, so a small error could make them change places.", "The Born charges, as means over directions and each element's atoms, are 2.44 for Mn, 0.63 for H, 2.34 for S and −1.43 for O. A line's dipole needn't follow from the mean Born charges, since their principal values run from 0.23 to 1.37 for H, from 1.16 to 3.11 for S and from −2.90 to −0.76 for O."]}, "run_times": {"this_property": ["r²SCAN+U+rVV10 finite-difference Γ-point phonons with their ground state (56 atoms, 24 k-points, spin-polarised): 54 min on 16 vCPUs (Intel Xeon).", "r²SCAN+U+rVV10 single point with Berry-phase polarisation, 85 runs (56 atoms, 36 k-points, spin-polarised): 25 s to 1.9 min each on 16 vCPUs (Intel Xeon), summing to 58 min.", "HSE06 single point (56 atoms, 6 k-points, spin-polarised): 45 s on 16 vCPUs (Intel Xeon).", "HSE06 DFPT permittivity and Born charges with their ground state (56 atoms, 6 k-points, further k-points of its own for the field's response, spin-polarised): 5.1 min on 32 vCPUs (Intel Xeon).", "Together these used 33 vCPU-hours."]}}